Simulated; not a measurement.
{"formula": "BaSrS2", "space_group": "R-3m", "property": "band gap", "method": {"name": "HSE06, without phonons or spin–orbit coupling, but for the values that name the coupling", "program": "dft", "known_error": "In our tests on 150 semiconductors to which it gave 1 to 4 eV, HSE06 missed the measured gap by 0.3 eV on average, and was up to about 1 eV too narrow in ionic ones."}, "notes": ["Coordinates of k are in the reciprocal axes of the conventional cell."], "structure": {"cell": {"a": 4.382, "c": 21.543}, "sites": [["Ba", "3a", 0, 0, 0], ["Sr", "3b", 0, 0, 0.5], ["S", "6c", 0, 0, 0.2453]], "relaxed_in": "r²SCAN+rVV10", "starting_structure": "a calculated one from the Alexandria database"}, "values": {"band_gap_eV": 3.2, "gap_type": "indirect", "valence_top_at": "Γ", "conduction_bottom_at": "zone-boundary point k = (0, 0.5, 1)", "least_direct_gap_eV": 3.52, "least_direct_gap_at": "zone-boundary point k = (0, 0.5, 1)", "band_gap_with_spin_orbit_eV": 3.17}, "ground_state": {"method": "r²SCAN+rVV10", "program": "dft", "energy_above_hull_meV_per_atom": 13, "band_gap_eV": 2.59, "magnetic_order": "none"}, "notes_on_the_results": {"notes": ["The gap with spin–orbit coupling is HSE06's, less the 0.03 eV that the coupling takes from the gap in r²SCAN on this structure."]}, "run_times": {"this_property": ["HSE06 single point (4 atoms, 108 k-points): 8 s on 16 vCPUs (AMD EPYC).", "r²SCAN single point, 2 runs (4 atoms): 6 s (108 k-points) and 8 s (392 k-points) on 4 vCPUs (AMD EPYC).", "r²SCAN single point with band energies, 2 runs (4 atoms, 108 k-points): 6 s (bands at 8 k-points) and 8 s (bands at 68 k-points) on 4 vCPUs (AMD EPYC).", "r²SCAN+SOC single point with band energies (4 atoms, 108 k-points, with a search for the band edges over many further k-points): 8 s on 16 vCPUs (AMD EPYC).", "Together these used 6.1 vCPU-minutes.", "Of these, the runs added for a study of the band edges with spin–orbit coupling (methods run: r²SCAN, r²SCAN+SOC) used 4.0 vCPU-minutes.", "A calculation may also rest on runs that weren't added for it."]}}